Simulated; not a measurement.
{"formula": "SiO2", "space_group": "P2_1/c", "property": "surface energy and band edges", "of": {"face": "(1 0 -1)", "termination": "O, with Si at 1.08 Å beneath it as cut"}, "method": {"name": "r²SCAN on a slab", "program": "dft"}, "notes": ["The cut breaks 4.7 Si–O (1.61 Å) bonds per nm², for the two new faces together.", "The slab is bare and stoichiometric. A learned potential (PET-OMat) chose its cut and starting positions, from which r²SCAN relaxed it.", "The remaining notes are on the crystal's structure and ground state.", "The gap in r²SCAN is typically 20 to 30% too narrow, by our tests."], "caution": "Some of these results are doubtful; see the notes after them.", "structure": {"cell": {"a": 8.524, "b": 4.939, "c": 9.796, "beta": 124.09}, "sites": [["Si", "4e", 0.1241, 0.107, 0.2876], ["Si", "4e", 0.374, 0.2414, 0.6628], ["O", "4e", 0.057, 0.7041, 0.768], ["O", "4e", 0.1988, 0.1602, 0.1708], ["O", "4e", 0.2959, 0.164, 0.4754], ["O", "4e", 0.4723, 0.5197, 0.2796]], "relaxed_in": "r²SCAN", "starting_structure": "a calculated one from the Materials Project", "slab": {"atoms": 48, "thickness_A": 16.0, "surface_cell": {"a": 4.94, "b": 8.66, "gamma": 90.0}}}, "values": {"surface_energy_J_per_m2": null, "ionisation_energy_eV": null, "electron_affinity_eV": null}, "ground_state": {"method": "r²SCAN", "program": "dft", "energy_above_hull_meV_per_atom": 8, "magnetic_order": "none"}, "notes_on_the_results": {"notes": ["More than 3.5 Å below the face, neighbouring atoms move 0.7 Å against each other as the slab relaxes, so it may no longer be a piece of this crystal. So its figures are unreliable, and none is given as a value.", "The remaining notes are on the crystal's structure and ground state.", "The crystal lies 8 meV per atom above another structure of this formula, a measured one (COD 9005017) in space group P3_221."], "on_the_method": {"known_error": "None applies, since it gives no value."}}, "run_times": {"this_property": ["The learned potential PET-OMat, first guess at the structure, which DFT may not use (24 atoms): 9 s on 4 vCPUs (Intel Xeon).", "The learned potential PET-OMat, screening and relaxations of candidate slabs, 3 runs (at most 128 atoms): from 2.9 min (1 face) to 17 min (14 faces) on 16 vCPUs (AMD EPYC), summing to 27 min.", "r²SCAN relaxation in a fixed cell, 7 runs (8 k-points, cell with vacuum): from 32 s (72 atoms, 6 steps) to 90 s (48 atoms, 25 steps) on 16 vCPUs (AMD EPYC), summing to 6.1 min.", "r²SCAN single point, 8 runs (cell with vacuum): from 11 s (48 atoms, 6 k-points) to 24 s (72 atoms, 15 k-points) on 16 vCPUs (AMD EPYC), summing to 2.3 min.", "r²SCAN single point, 4 runs: from 13 s (24 atoms, 45 k-points) to 23 s (48 atoms, 6 k-points, cell with vacuum) on 4 vCPUs (AMD EPYC), summing to 75 s.", "r²SCAN single point with band energies, 2 runs (72 atoms, 15 k-points, cell with vacuum): 42 s (bands at 29 k-points) and 43 s (bands at 18 k-points) on 16 vCPUs (AMD EPYC).", "r²SCAN single point with band energies, 2 runs (24 atoms, bands at 1 k-point): 13 s (16 k-points) and 13 s (30 k-points) on 4 vCPUs (AMD EPYC).", "HSE06 single point, 3 runs: from 13 s (24 atoms, 16 k-points) to 55 s (48 atoms, 6 k-points, cell with vacuum) on 16 vCPUs (AMD EPYC), summing to 1.9 min.", "Together these used 10 vCPU-hours.", "These runs were for 5 cuts of its faces together."]}}